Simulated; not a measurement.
{"formula": "Cs2BeCl4", "space_group": "Pnma", "property": "relaxed structure and formation energy", "method": {"name": "r²SCAN+rVV10", "program": "dft", "known_error": "On compounds with a large volume per atom in our tests, it missed measured formation enthalpies by 0.06 eV per atom and volumes by 1.7% on average. Its competing phases and elements may have used one too. Put on one zero, their energies agreed within 0.13 meV per atom in nine of ten, but about one magnetic run in fifty ended in another state."}, "notes": ["A learned potential took the relaxation's first steps, and DFT finished it. No distortion of lower symmetry was looked for, except any that an order of spins or orbitals brings, so the crystal may be unstable against one.", "The hull is built from a list of measured and predicted phases of these elements, in the same method. Most of those were relaxed by a learned potential and then loosely by DFT, which in a few left the potential's cell as it was.", "A label such as Cs1 counts that element's sites, in the structure's order.", "The formation energy is relative to bcc Cs, hcp Be and Cl₂ molecules.", "Our list of phases has no other structure of this formula, so none was compared.", "The gap of a halide in r²SCAN+rVV10 is typically 25 to 35% too narrow, by our tests."], "values": {"formation_energy_eV_per_atom": -2.185, "energy_above_hull_meV_per_atom": 0, "cohesive_energy_eV_per_atom": 3.71, "band_gap_eV": 6.31, "gap_is_direct": true, "least_direct_gap_eV": 6.31, "density_g_per_cm3": 3.31, "volume_Å3_per_atom": 29.86, "magnetic_order": "none", "dimensions_of_bonding": 3, "is_polar": false, "nearest_neighbours_Å": {"Be–Cl": 2.03, "Cs–Cl": 3.41}, "neighbours": {"Cs1": "9 Cl at 3.41 to 3.65 Å", "Cs2": "11 Cl at 3.58 to 3.99 Å and 2 Be at 3.89 and 3.97 Å", "Be": "4 Cl (3 at 2.03 and 1 at 2.04 Å) [BeCl₄ tetrahedron]", "Cl1": "1 Be at 2.03 Å and 5 Cs at 3.41 to 3.99 Å", "Cl2": "1 Be at 2.04 Å and 5 Cs at 3.45 to 3.78 Å", "Cl3": "1 Be at 2.03 Å and 5 Cs at 3.43 to 3.81 Å"}, "lowest_mixture_of_other_formulas": [{"formula": "Cs3BeCl5", "space_group": "I4/mcm", "share_of_atoms": 0.643, "formation_energy_eV_per_atom": -2.217, "structure_is_by_analogy": true}, {"formula": "CsBeCl3", "space_group": "C2/m", "share_of_atoms": 0.357, "formation_energy_eV_per_atom": -2.049, "structure_is_from": "OQMD"}], "energy_above_that_mixture_meV_per_atom": -28}, "structure": {"cell": {"a": 9.583, "b": 7.092, "c": 12.303}, "sites": [["Cs", "4c", 0.0276, 0.25, 0.1724], ["Cs", "4c", 0.3472, 0.25, 0.8968], ["Be", "4c", 0.2522, 0.25, 0.5827], ["Cl", "4c", 0.1939, 0.25, 0.424], ["Cl", "4c", 0.4634, 0.25, 0.6034], ["Cl", "8d", 0.1716, 0.0162, 0.6536]], "relaxed_in": "r²SCAN+rVV10", "before_relaxation": {"source": "a calculated one from the Materials Project", "space_group": "Pnma", "cell": {"a": 9.709, "b": 7.204, "c": 12.527}, "sites": [["Cs", "4c", 0.024, 0.25, 0.176], ["Cs", "4c", 0.3515, 0.25, 0.8979], ["Be", "4c", 0.2577, 0.25, 0.5814], ["Cl", "4c", 0.1961, 0.25, 0.4258], ["Cl", "4c", 0.4656, 0.25, 0.5997], ["Cl", "8d", 0.1781, 0.019, 0.6516]]}}, "notes_on_the_results": {"notes": ["The relaxed crystal is itself among the listed phases, one from the Materials Project, and the Materials Project or the COD lists a sample in its space group.", "No moments survive from a start with parallel spins.", "The band gap is direct, at Γ. The valence bands are as high at a point near k = (0.22, 0, 0), to within 0.01 eV. Here k is in the reciprocal axes of the conventional cell."]}, "run_times": {"relaxation_and_ground_state": ["r²SCAN+rVV10 single point, 2 runs (28 atoms): 10 s (48 k-points) and 12 s (12 k-points, spin-polarised) on 16 vCPUs (AMD EPYC).", "r²SCAN+rVV10 relaxation (28 atoms, 12 k-points, 5 steps): 14 s on 16 vCPUs (AMD EPYC).", "r²SCAN+rVV10 single point with band energies, 2 runs (28 atoms, 12 k-points): 10 s (bands at 22 k-points) and 18 s (bands at 48 k-points) on 16 vCPUs (AMD EPYC).", "Together these used 17 vCPU-minutes."]}}